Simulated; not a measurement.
{"formula": "CrSi2", "space_group": "P6_222", "property": "relaxed structure and ground state", "method": {"name": "BLYP", "program": "dft", "in_general": "The crystal is relaxed with density functional theory in a plane-wave PAW code, using BLYP, a GGA functional, with spin. DFT starts from a learned potential's guess (PET-MAD or PET-OMat) where that lies near the starting structure, and from the starting structure too where the guess goes far. A few collinear magnetic orders are tried wherever a moment survives, and the relaxation keeps the starting symmetry unless such an order lowers it. All this is at 0 K, for perfectly ordered crystals, without zero-point energy, spin–orbit coupling, a Hubbard U or long-range dispersion forces."}, "structure": {"cell": {"a": 4.483, "c": 6.433}, "sites": [["Cr", "3c", 0.5, 0, 0], ["Si", "6i", 0.1661, 0.3322, 0]], "relaxed_in": "BLYP", "starting_structure": "a measured one from the Crystallography Open Database", "before_relaxation": {"space_group": "P6_222", "cell": {"a": 4.422, "c": 6.351}, "sites": [["Cr", "3c", 0.5, 0, 0], ["Si", "6i", 0.1667, 0.3334, 0]]}}, "values": {"volume_Å3_per_atom": 12.44, "density_g_per_cm3": 4.81, "formation_energy_eV_per_atom": 0.031, "band_gap_eV": 0.35, "least_direct_gap_eV": 0.48, "magnetic_order": "none"}, "measured": ["Measured at an unlisted temperature: a = 4.422 Å and c = 6.351 Å (Arkiv foer Kemi, Mineralogi och Geologi, A 11, 1, 1934; COD 1010033). Cells that old were often given in kX units, and so may be 0.2% too short. The relaxed volume is 4.1% larger. In the measured cell, the relaxed fractional coordinates put every atom within 0.01 Å of its measured place."], "notes_on_the_results": {"notes": ["Relaxed CrSi₂: space group P6_222, 9 atoms in the primitive cell, 12.44 Å³ per atom, 4.81 g/cm³", "Neighbours: Cr has 10 Si (4 at 2.51 and 6 at 2.59 Å). Si has 5 Si (2 at 2.50, 1 at 2.58 and 2 at 2.59 Å) and 5 Cr (2 at 2.51 and 3 at 2.59 Å). The shortest Cr–Cr distance is 3.10 Å.", "Formation energy: 0.031 eV per atom, from antiferromagnetic bcc Cr (space group Im-3m) and Si (space group Fd-3m).", "Magnetism: no moments. No lower state came from starting with parallel or opposed spins.", "Band gap (BLYP): 0.35 eV, indirect, from L to M. The least direct gap is 0.48 eV, at L."]}, "run_times": {"this_calculation": ["BLYP single point, 7 runs: from 4 s (9 atoms, 144 k-points, light settings) to 25 s (9 atoms, 384 k-points, spin-polarised, light settings) on 4 vCPUs (AMD EPYC), summing to 87 s.", "BLYP single point, 2 runs (18 atoms, 192 k-points, spin-polarised, light settings): 28 to 32 s each on 16 vCPUs (Intel Xeon).", "BLYP relaxation (9 atoms, 245 k-points, 6 steps): 6 s on 4 vCPUs (AMD EPYC).", "BLYP single point with band energies, 2 runs (9 atoms, 245 k-points): 5 s (bands at 20 k-points) and 8 s (bands at 111 k-points) on 4 vCPUs (AMD EPYC).", "Together these used 23 vCPU-minutes."]}}